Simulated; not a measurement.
{"formula": "Ca(OH)2", "space_group": "P-3m1", "property": "the optical frequencies, with the atoms that move in each", "method": {"name": "lattice dynamics at Γ, starting from the crystal as relaxed in RPBE", "program": "our DFT code", "run_in": "RPBE", "as_run": ["Our DFT code calculated the vibrations at Γ by perturbation theory in RPBE, for the relaxed crystal."], "in_general": "The harmonic frequencies at the zone centre of the primitive cell are calculated in the ground state's own method and magnetic order, for a metal or an insulator. They leave out the longitudinal shift, anharmonicity and the rest of the zone, so they can't show that a crystal is stable. Against 15 or more crystals' measurements, r²SCAN's and HSE06's highest frequency was typically 2 or 3% off, more if soft. Our DFT code gives the force constants, or VASP the forces on displaced atoms, from which our own scripts take them. The scripts impose the crystal's symmetry and the acoustic sum rule, and find the modes."}, "notes": ["Our DFT code calculated the vibrations at Γ by perturbation theory in RPBE, for the relaxed crystal."], "caution": "Some of these results are doubtful; see the notes after them.", "values": {"lowest_optical_vibration_at_Γ_in_cm⁻¹": 220, "highest_vibration_at_Γ_without_the_longitudinal_shift_in_cm⁻¹": 3748}, "structure": {"cell": {"a": 3.691, "c": 5.676}, "sites": [["Ca", "1a", 0, 0, 0], ["O", "2d", "1/3", "2/3", 0.2018], ["H", "2d", "1/3", "2/3", 0.3722]], "relaxed_in": "RPBE", "starting_structure": "a measured one from the Crystallography Open Database"}, "notes_on_the_results": {"notes": ["Optical vibrations at Γ in cm⁻¹, each with the element that has the largest share of its kinetic energy: 220 (×2, 99% O), 244 (×2, 53% O), 328 (94% O), 345 (51% O), 400 (×2, 96% H), 536 (×2, 99% H), 3742 (94% H), 3748 (94% H). In a polar crystal these are the transverse frequencies.", "Each element's frequency in cm⁻¹, if one of its atoms moved in every primitive cell, all in step, with the other atoms held, as a root mean square over sites and directions: Ca 191, O 573 and H 2133. That leaves out the forces between an atom and its own copies, the nearest 3.7 Å away, so an atom that moved alone could be far faster. The root mean square of all the frequencies at Γ, with the three acoustic ones as zero, is 1400 cm⁻¹."], "on_the_method": {"caveats": ["Its layers, chains or molecules are all but unbound in this functional, so its volume probably depends on where the relaxation stopped."]}}, "run_times": {"this_calculation": ["Our DFT code, RPBE DFPT Γ-point phonons with their ground state (5 atoms, 144 k-points): 6 s on 4 vCPUs (Intel Xeon)."]}}